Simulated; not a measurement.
{"formula": "WMo2", "space_group": "P-3m1", "property": "orbital make-up of the electronic states", "method": {"name": "r²SCAN, with Löwdin's projections of the states", "program": "our DFT code", "known_error": "In our tests on 61 crystals, our DFT code and VASP agreed within 0.05 eV on a centre and 1 point on a share nine times in ten, but another choice of orbitals often changes a share by 10 to 60% of itself, and typically moves a centre by 0.1 eV, or by 0.3 for an early metal's d and 0.7 for a metal's p."}, "notes": ["Our DFT code projects the states on free atoms' orbitals, made orthogonal by Löwdin's method, and our own script averages over energy, so counts and shares are approximate.", "A shell's centre is the mean energy of the middle 80% of its filled states, over all its element's atoms, and its marks are the means around their 10% and 90% points. Its count includes its share of the bonds, so a formally empty shell has one too.", "Energies are from the Fermi level, and states are counted down to −17 eV. A shell may have gaps between its marks, so its centre is a mean and needn't be a level. Weight in a distant band can pull a mark far out, and the centre too.", "Densities of states are of both spins, and are converged to about 5%, except beside narrow peaks and in dips. Those at the Fermi level are averaged over about 0.1 eV, so beside a steep edge they take in its tail.", "The rest of the states lies in shells that aren't named, such as most elements' outer s, or in no orbital, as between the atoms. Most metals' empty p shells aren't projected on, so their neighbours' counts and shares take in part of that weight.", "These states are calculated without spin–orbit coupling, which would split W 5d."], "structure": {"cell": {"a": 4.464, "c": 2.734}, "sites": [["W", "1a", 0, 0, 0], ["Mo", "2d", "1/3", "2/3", 0.3354]], "relaxed_in": "r²SCAN", "starting_structure": "a calculated one from the Alexandria database"}, "values": {"filled_shells": {"W 5d": {"electrons_per_atom": 4.8, "centre_eV": -3.09, "lower_mark_eV": -5.0, "upper_mark_eV": -1.2}, "Mo 4d": {"electrons_per_atom": 5.2, "centre_eV": -3.08, "lower_mark_eV": -5.1, "upper_mark_eV": -1.2}}, "states_at_the_fermi_level_per_eV_per_atom": 0.49, "mean_states_per_eV_per_atom_in_ranges_from_the_fermi_level": {"−1.5 to 0 eV": 0.51, "−0.3 to 0 eV": 0.44, "0 to 0.3 eV": 0.61, "0 to 1.5 eV": 0.87}, "shares_at_the_fermi_level_percent": {"Mo 4d": 61, "W 5d": 27, "the rest": 13}, "states_at_the_fermi_level_per_eV_per_atom_of_its_element": {"W 5d": 0.39, "Mo 4d": 0.44}}, "ground_state": {"method": "r²SCAN", "program": "our DFT code", "energy_above_hull_meV_per_atom": 5, "magnetic_order": "none"}, "notes_on_the_results": {"notes": ["Within 1.5 eV of the Fermi level the density of states, per eV and atom and averaged over about 0.1 eV, is highest (1.24) at the upper end of that range. Within 1.5 eV of the Fermi level it is lowest (0.43) at −0.35 eV."]}, "run_times": {"this_property": ["Our DFT code, r²SCAN single point with density of states (3 atoms, 1,053 k-points, 6,936-point k-mesh for the density of states): 15 s on 4 vCPUs (AMD EPYC)."]}}